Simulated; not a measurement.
{"material": "amorphous Ba₀.₆Si₀.₄O₁.₄ on 4H-SiC", "family": "amorphous insulators on GaN and silicon carbide", "design": {"channel": "4H-SiC", "host": "Ba", "guest": "Si", "share": 0.4, "nitrogen": 0}, "what": "one cell of amorphous Ba₀.₆Si₀.₄O₁.₄", "formula": "Ba25O59Si17", "method": "Quenched from the melt with the learned potential PET-MAD, which also gave the vibrations, and relaxed with its cell in r²SCAN (our DFT code). The gap with vibrations is from one snapshot, so its difference from the gap at rest is noisy. A gap is at Γ. It passes over one filled level for every 20 anions, and up to as many empty ones that are spread over fewer than ten atoms. The optical permittivity is from r²SCAN in VASP.", "check_against_measurements": {"summary": "Barriers for holes were compared with 18 photoemission values from three groups, mostly of simple oxides on GaN. A change of insulator within one group's values was 0.63 eV off, against 1.03 eV for predicting no change, but among the metal oxides alone it was hardly better than predicting no change. Barriers for electrons failed the same check (1.6 eV off, no better than no change), and oxynitrides, the interface's own dipole and the other properties are unchecked.", "properties": {"barrier for holes": {"bar": "missed, with an error in a change of 0.63 eV, where 0.5 was allowed and predicting no change gives 1.03", "least_change_taken_as_resolved": "0.65 eV"}}, "failed": {"barrier for electrons": "an error in a change of 1.63 eV, against a bar of 0.50 and 1.60 for predicting no change"}}, "known_limit": "Against 12 measured cases on GaN and SiC, ten of this method's conduction edges were within about 0.8 eV, as often high as low. MgO's was about 3 eV too low, and that of an oxide of Al and Ti 1.5 eV too high. So a change in the barrier for electrons between insulators was no better than predicting none.", "caveats": ["By our own rule, a cell is partly crystallised if its cations' strongest Bragg peak is over half a perfect crystal's. Glassy ones have 0.15 to 0.4 of it, and some lie between.", "The hybrid's gaps of these glasses can miss those of real films by about 2 eV either way. Silica's is 9.9 eV against a measured 8.9 (Afanas'ev and Stesmans, 2000), and MgO's barriers on GaN are 2.3 eV for holes and 0.1 for electrons, against a measured 1.2 and 2.8 (Supardan and colleagues, 2019)."], "quench_ps": 13.8, "partly_crystallised": false, "density_g_cm3": 4.397, "optical_permittivity_zz": 2.838, "gap_ev": {"r2scan": 4.125, "hse06": 5.075, "dielectric_dependent_pbe0": 6.694, "dielectric_dependent_pbe0_with_vibrations": 6.501}, "cations": {"Ba": {"anions_around": 6.48, "median_bond_angstrom": 2.754}, "Si": {"anions_around": 4.0, "median_bond_angstrom": 1.627}}, "largest_force_left_ev_angstrom": 0.019, "structure_from_learned_potential": {"lattice_angstrom": [[12.258, 0.0, 0.0], [0.0, 12.258, 0.0], [0.0, 0.0, 12.258]], "sites_fractional": [["O", 0.0733, 0.1369, 0.9622], ["O", 0.304, 0.7913, 0.9849], ["Si", 0.6952, 0.1722, 0.8027], ["O", 0.9728, 0.965, 0.0443], ["Ba", 0.8771, 0.9194, 0.2243], ["Si", 0.3014, 0.0567, 0.0761], ["O", 0.0142, 0.1853, 0.5814], ["Ba", 0.7325, 0.4906, 0.9587], ["O", 0.9141, 0.9937, 0.4272], ["O", 0.4047, 0.317, 0.609], ["Ba", 0.8419, 0.4789, 0.2795], ["O", 0.5064, 0.8431, 0.4141], ["Si", 0.9828, 0.8881, 0.4679], ["O", 0.7913, 0.8074, 0.696], ["O", 0.4719, 0.4304, 0.0026], ["Ba", 0.5071, 0.2208, 0.9891], ["Ba", 0.584, 0.0274, 0.2102], ["Ba", 0.0619, 0.067, 0.7682], ["O", 0.6239, 0.5932, 0.5817], ["Ba", 0.8298, 0.6537, 0.5341], ["O", 0.932, 0.781, 0.4099], ["Si", 0.1291, 0.2292, 0.5374], ["Si", 0.3333, 0.6703, 0.0307], ["Ba", 0.4516, 0.0581, 0.7214], ["O", 0.4801, 0.6305, 0.4073], ["O", 0.5808, 0.929, 0.6031], ["O", 0.1793, 0.0059, 0.1047], ["O", 0.8523, 0.7138, 0.9662], ["O", 0.6852, 0.592, 0.3721], ["O", 0.9879, 0.6995, 0.7026], ["Si", 0.4177, 0.7452, 0.4498], ["O", 0.5704, 0.2511, 0.2098], ["O", 0.754, 0.1478, 0.1565], ["Ba", 0.885, 0.2332, 0.9988], ["O", 0.4317, 0.8678, 0.821], ["O", 0.0935, 0.5492, 0.9234], ["O", 0.6478, 0.186, 0.677], ["O", 0.3527, 0.365, 0.3252], ["O", 0.3052, 0.7632, 0.3866], ["O", 0.1128, 0.8878, 0.4477], ["Si", 0.0598, 0.0621, 0.0706], ["Ba", 0.4889, 0.4521, 0.2225], ["Ba", 0.5656, 0.7486, 0.7166], ["Ba", 0.5069, 0.2339, 0.4261], ["O", 0.381, 0.0134, 0.1714], ["O", 0.6839, 0.2929, 0.8624], ["O", 0.1246, 0.3652, 0.5195], ["Si", 0.705, 0.2615, 0.2054], ["O", 0.0602, 0.4594, 0.3308], ["Ba", 0.6009, 0.7319, 0.212], ["Si", 0.4654, 0.5485, 0.9457], ["O", 0.9686, 0.8888, 0.6042], ["O", 0.304, 0.1888, 0.0698], ["O", 0.2216, 0.2061, 0.6356], ["O", 0.399, 0.7317, 0.5788], ["O", 0.3355, 0.5825, 0.9246], ["O", 0.935, 0.475, 0.5092], ["O", 0.5511, 0.4363, 0.4569], ["Ba", 0.1258, 0.6816, 0.294], ["Ba", 0.9346, 0.1851, 0.368], ["O", 0.6145, 0.0859, 0.8672], ["O", 0.7361, 0.3641, 0.1251], ["O", 0.9227, 0.4233, 0.898], ["Ba", 0.2445, 0.371, 0.9431], ["O", 0.9597, 0.7349, 0.1574], ["O", 0.1291, 0.577, 0.5019], ["Si", 0.0578, 0.4708, 0.4624], ["O", 0.6271, 0.026, 0.4162], ["Ba", 0.7727, 0.0243, 0.595], ["Si", 0.5349, 0.9588, 0.4832], ["O", 0.759, 0.6291, 0.1446], ["Si", 0.9228, 0.8146, 0.7119], ["O", 0.4244, 0.0322, 0.4908], ["O", 0.9308, 0.5422, 0.0764], ["Si", 0.5903, 0.5616, 0.4581], ["Si", 0.3226, 0.8871, 0.889], ["O", 0.1614, 0.1794, 0.4194], ["O", 0.3604, 0.2404, 0.8055], ["Ba", 0.1804, 0.2993, 0.2319], ["O", 0.214, 0.89, 0.8138], ["Ba", 0.777, 0.9203, 0.9337], ["O", 0.2391, 0.4032, 0.7284], ["O", 0.5498, 0.5624, 0.848], ["O", 0.2646, 0.6378, 0.1337], ["O", 0.4708, 0.6464, 0.0465], ["O", 0.7534, 0.2873, 0.3264], ["Ba", 0.0392, 0.4881, 0.7239], ["Ba", 0.1903, 0.77, 0.6115], ["Si", 0.3073, 0.2947, 0.697], ["Ba", 0.2622, 0.994, 0.3539], ["O", 0.02, 0.1307, 0.1784], ["Ba", 0.5833, 0.3947, 0.6898], ["Si", 0.8722, 0.6661, 0.0865], ["O", 0.6979, 0.8836, 0.1324], ["O", 0.064, 0.3771, 0.058], ["O", 0.9563, 0.889, 0.8141], ["Si", 0.0077, 0.4744, 0.9891], ["Ba", 0.0688, 0.7763, 0.9532], ["O", 0.3378, 0.0046, 0.9559], ["Ba", 0.3257, 0.4775, 0.4947], ["O", 0.8184, 0.1208, 0.8065]]}, "structure_after_r2scan": {"lattice_angstrom": [[12.535, 0.542, -0.206], [0.542, 12.238, -0.017], [-0.206, -0.017, 11.977]], "sites_fractional": [["O", 0.0147, 0.0308, 0.9992], ["O", 0.2975, 0.8113, 0.9895], ["Si", 0.6988, 0.1672, 0.7876], ["O", 0.089, 0.9124, 0.1802], ["Ba", 0.8643, 0.9384, 0.2307], ["Si", 0.3044, 0.0765, 0.0676], ["O", 0.0641, 0.2024, 0.6145], ["Ba", 0.7347, 0.4881, 0.9502], ["O", 0.9118, 0.0063, 0.4443], ["O", 0.4067, 0.3702, 0.6072], ["Ba", 0.8451, 0.4653, 0.2709], ["O", 0.4758, 0.8428, 0.4077], ["Si", 0.9803, 0.8924, 0.4797], ["O", 0.7886, 0.8064, 0.6907], ["O", 0.4757, 0.4455, 0.0016], ["Ba", 0.5345, 0.238, 0.9833], ["Ba", 0.5675, 0.0383, 0.1965], ["Ba", 0.0367, 0.045, 0.7774], ["O", 0.6345, 0.595, 0.5817], ["Ba", 0.8331, 0.654, 0.5258], ["O", 0.9257, 0.7951, 0.4122], ["Si", 0.1649, 0.2351, 0.5468], ["Si", 0.3286, 0.6869, 0.03], ["Ba", 0.4424, 0.0675, 0.7184], ["O", 0.4873, 0.6303, 0.4027], ["O", 0.5628, 0.9246, 0.5974], ["O", 0.1849, 0.0904, 0.124], ["O", 0.8218, 0.6945, 0.949], ["O", 0.6895, 0.5873, 0.3689], ["O", 0.9819, 0.6848, 0.6995], ["Si", 0.4094, 0.7389, 0.4468], ["O", 0.5817, 0.2527, 0.2288], ["O", 0.7394, 0.1403, 0.1295], ["Ba", 0.8899, 0.2169, 0.0052], ["O", 0.4118, 0.8827, 0.8188], ["O", 0.0861, 0.5366, 0.9253], ["O", 0.6488, 0.1869, 0.6591], ["O", 0.3593, 0.3724, 0.3141], ["O", 0.2961, 0.742, 0.3817], ["O", 0.1075, 0.8837, 0.4633], ["Si", 0.0691, 0.0335, 0.1244], ["Ba", 0.5034, 0.4564, 0.2235], ["Ba", 0.5566, 0.7511, 0.7174], ["Ba", 0.4923, 0.2399, 0.4325], ["O", 0.3774, 0.999, 0.1532], ["O", 0.6935, 0.2864, 0.8524], ["O", 0.1448, 0.3694, 0.5119], ["Si", 0.7096, 0.2525, 0.201], ["O", 0.0623, 0.4572, 0.3184], ["Ba", 0.6046, 0.7426, 0.2152], ["Si", 0.4667, 0.5649, 0.9465], ["O", 0.9646, 0.8848, 0.6186], ["O", 0.3407, 0.1994, 0.0573], ["O", 0.2744, 0.2222, 0.6292], ["O", 0.3956, 0.7259, 0.5786], ["O", 0.3392, 0.6063, 0.9144], ["O", 0.9428, 0.4637, 0.4983], ["O", 0.5686, 0.4347, 0.4533], ["Ba", 0.1064, 0.7071, 0.2867], ["Ba", 0.9568, 0.1949, 0.4069], ["O", 0.6206, 0.0856, 0.8501], ["O", 0.7224, 0.3583, 0.1187], ["O", 0.9249, 0.4096, 0.8956], ["Ba", 0.2616, 0.3993, 0.9549], ["O", 0.9318, 0.7436, 0.1381], ["O", 0.1151, 0.5819, 0.4927], ["Si", 0.0623, 0.4707, 0.4523], ["O", 0.6175, 0.9915, 0.4001], ["Ba", 0.7511, 0.0038, 0.5838], ["Si", 0.5192, 0.9536, 0.4714], ["O", 0.7539, 0.6221, 0.1402], ["Si", 0.917, 0.8028, 0.7178], ["O", 0.4193, 0.046, 0.4724], ["O", 0.9295, 0.5366, 0.0743], ["Si", 0.6002, 0.5592, 0.4564], ["Si", 0.3018, 0.898, 0.883], ["O", 0.1787, 0.1725, 0.4281], ["O", 0.4024, 0.2728, 0.8028], ["Ba", 0.19, 0.2929, 0.2351], ["O", 0.1956, 0.8827, 0.8058], ["Ba", 0.7603, 0.912, 0.927], ["O", 0.2362, 0.4123, 0.7413], ["O", 0.5512, 0.5775, 0.8528], ["O", 0.2489, 0.6481, 0.1168], ["O", 0.4625, 0.6571, 0.0561], ["O", 0.7835, 0.2682, 0.3117], ["Ba", 0.0346, 0.4674, 0.7187], ["Ba", 0.1845, 0.7532, 0.623], ["Si", 0.329, 0.3245, 0.6987], ["Ba", 0.2529, 0.9736, 0.3413], ["O", 0.9949, 0.117, 0.2023], ["Ba", 0.5893, 0.4036, 0.6836], ["Si", 0.856, 0.6612, 0.0753], ["O", 0.6921, 0.8884, 0.1268], ["O", 0.072, 0.3607, 0.0551], ["O", 0.9449, 0.8673, 0.8303], ["Si", 0.0067, 0.4613, 0.9878], ["Ba", 0.0706, 0.764, 0.9712], ["O", 0.2911, 0.0218, 0.941], ["Ba", 0.3179, 0.5038, 0.4672], ["O", 0.8201, 0.1059, 0.7924]]}, "run_times": ["r²SCAN and HSE06 on the channel's crystal in our DFT code (8 atoms): 8 s on 16 vCPUs (Intel Xeon).", "melt, quench and vibrations of the glass with PET-MAD, 6 runs (101 atoms): 2,441 to 2,555 s each on 4 vCPUs (AMD EPYC).", "r²SCAN relaxation of the glass in our DFT code, 6 runs (101 atoms): 226 to 687 s each on 16 vCPUs (AMD EPYC, Intel Xeon).", "levels of the glass in our DFT code, once with HSE06 and twice with dielectric-dependent PBE0, 6 runs (101 atoms): 217 to 261 s each on 16 vCPUs (AMD EPYC).", "melt and quench of the insulator on the channel with PET-MAD, 10 runs (276 atoms): 920 to 2,690 s each on 16 vCPUs (AMD EPYC, Intel Xeon).", "r²SCAN relaxation of the stack in our DFT code, 10 runs (372 atoms): 213 to 1,163 s each on 16 vCPUs (AMD EPYC, Intel Xeon)."]}